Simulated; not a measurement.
{"formula": "Zr4BiSbAs2", "space_group": "P-6m2", "property": "relaxed structure and formation energy", "method": {"name": "r²SCAN", "program": "dft", "known_error": "On compounds other than oxides and halides in our tests, it missed measured formation enthalpies by 0.06 eV per atom and volumes by 1.6% on average. Its competing phases and elements may have used one too. Put on one zero, their energies agreed within 0.13 meV per atom in nine of ten, but about one magnetic run in fifty ended in another state."}, "notes": ["A learned potential took the relaxation's first steps, and DFT finished it. No distortion of lower symmetry was looked for, except any that an order of spins or orbitals brings, so the crystal may be unstable against one.", "The values with spin–orbit coupling rest on a further run, with no atom moved. All the others leave it out.", "The hull is built from a list of measured and predicted phases of these elements, in the same method. Most of those were relaxed by a learned potential and then loosely by DFT, which in a few left the potential's cell as it was.", "In our tests the cohesive energies of 22 transition metals missed by 0.4 eV per atom on average, and a compound carries its elements' errors in proportion.", "Without spin–orbit coupling, which lowers free atoms of Tl, Pb, Bi and Po, the cohesive energy is too high.", "The states at the Fermi level are averaged over about 0.1 eV.", "A label such as Zr1 counts that element's sites, in the structure's order.", "Our list of phases has no other structure of this formula, so none was compared."], "values": {"formation_energy_eV_per_atom": -1.053, "energy_above_hull_meV_per_atom": 0, "cohesive_energy_eV_per_atom": 5.22, "band_gap_eV": 0.0, "states_at_fermi_level_per_eV_per_atom": 0.28, "unenhanced_sommerfeld_coefficient_mJ_per_K2_per_mol_of_atoms": 0.66, "density_g_per_cm3": 7.71, "volume_Å3_per_atom": 22.77, "magnetic_order": "none", "formation_energy_with_spin_orbit_eV_per_atom": -1.048, "band_gap_with_spin_orbit_eV": 0.0, "states_at_fermi_level_with_spin_orbit_per_eV_per_atom": 0.27, "dimensions_of_bonding": 3, "is_polar": false, "nearest_neighbours_Å": {"Zr–As": 2.68, "Zr–Sb": 2.97, "Zr–Bi": 3.03}, "neighbours": {"Zr1": "3 As at 2.69 Å, 3 Sb at 2.97 Å and 3 Zr at 3.65 Å", "Zr2": "3 As at 2.68 Å, 3 Bi at 3.03 Å and 3 Zr at 3.65 Å", "Bi": "6 Zr at 3.03 Å [trigonal prism]", "Sb": "6 Zr at 2.97 Å [trigonal prism]", "As": "6 Zr (3 at 2.68 and 3 at 2.69 Å) [AsZr₆ octahedron, angles 85 to 95°]"}, "shortest_distances_of_other_pairs_Å": {"Bi–Bi": 3.95, "Sb–Sb": 3.95}, "lowest_mixture_of_other_formulas": [{"formula": "Zr2BiAs", "space_group": "P6_3/mmc", "share_of_atoms": 0.5, "formation_energy_eV_per_atom": -0.968, "structure_is_from": "OQMD"}, {"formula": "Zr2SbAs", "space_group": "P6_3/mmc", "share_of_atoms": 0.5, "formation_energy_eV_per_atom": -1.138, "structure_is_by_analogy": true}], "energy_above_that_mixture_meV_per_atom": 0}, "structure": {"cell": {"a": 3.95, "c": 13.48}, "sites": [["Zr", "2g", 0, 0, 0.3591], ["Zr", "2h", "1/3", "2/3", 0.1481], ["Bi", "1a", 0, 0, 0], ["Sb", "1d", "1/3", "2/3", 0.5], ["As", "2i", "2/3", "1/3", 0.2529]], "relaxed_in": "r²SCAN", "before_relaxation": {"source": "a calculated one from the Open Quantum Materials Database", "space_group": "P-6m2", "cell": {"a": 3.953, "c": 13.564}, "sites": [["Zr", "2g", 0, 0, 0.3592], ["Zr", "2h", "1/3", "2/3", 0.1487], ["Bi", "1a", 0, 0, 0], ["Sb", "1d", "1/3", "2/3", 0.5], ["As", "2i", "2/3", "1/3", 0.2532]]}}, "notes_on_the_results": {"notes": ["Through its 3 As, each Zr shares edges with 3 Zr, and corners with 9 Zr (Zr–As–Zr 94 to 180°). That count leaves out Bi and Sb.", "The formation energy is relative to ω-Zr (lower in r²SCAN than its usual form), rhombohedral Bi, rhombohedral Sb and black As (not its usual form).", "No lower state came from starting with parallel spins.", "Its electrons could fill whole bands, but these overlap the next by at least 0.70 eV."]}, "run_times": {"relaxation_and_ground_state": ["The learned potential PET-MAD, first guess at the structure, which DFT may not use (8 atoms): 13 s on 4 vCPUs (AMD EPYC).", "r²SCAN single point, 5 runs (8 atoms): from 12 s (72 k-points, spin-polarised) to 28 s (676 k-points) on 4 vCPUs (AMD EPYC), summing to 89 s.", "r²SCAN relaxation (8 atoms, 300 k-points, 5 steps): 34 s on 4 vCPUs (AMD EPYC).", "r²SCAN single point with band energies, 3 runs (8 atoms, 300 k-points): from 15 s (bands at 20 k-points) to 43 s (bands at 123 k-points) on 4 vCPUs (AMD EPYC), summing to 74 s.", "r²SCAN single point with band energies (8 atoms, 300 k-points, bands at 360 k-points): 23 s on 16 vCPUs (AMD EPYC).", "r²SCAN single point with density of states (8 atoms, 192 k-points, 1,536-point k-mesh for the density of states): 31 s on 4 vCPUs (AMD EPYC).", "r²SCAN+SOC single point with density of states (8 atoms, 192 k-points, 1,536-point k-mesh for the density of states): 37 s on 16 vCPUs (AMD EPYC).", "Together these used 32 vCPU-minutes."]}}